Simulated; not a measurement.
{"formula": "Ti2InN", "space_group": "R-3m", "property": "relaxed structure and formation energy", "method": {"name": "r²SCAN", "program": "dft", "known_error": "On compounds other than oxides and halides in our tests, it missed measured formation enthalpies by 0.06 eV per atom and volumes by 1.6% on average. Its competing phases and elements may have used one too. Put on one zero, their energies agreed within 0.13 meV per atom in nine of ten, but about one magnetic run in fifty ended in another state."}, "notes": ["A learned potential took the relaxation's first steps, and DFT finished it. No distortion of lower symmetry was looked for, except any that an order of spins or orbitals brings, so the crystal may be unstable against one.", "The hull is built from a list of measured and predicted phases of these elements, in the same method. Most of those were relaxed by a learned potential and then loosely by DFT, which in a few left the potential's cell as it was.", "In our tests the cohesive energies of 22 transition metals missed by 0.4 eV per atom on average, and a compound carries its elements' errors in proportion.", "The states at the Fermi level are averaged over about 0.1 eV.", "The formation energy is relative to ω-Ti (lower in r²SCAN than its usual form), tetragonal In and N₂ molecules."], "caution": "Some of these results are doubtful; see the notes after them.", "values": {"formation_energy_eV_per_atom": -1.173, "energy_above_hull_meV_per_atom": 37, "cohesive_energy_eV_per_atom": 5.31, "band_gap_eV": 0.0, "states_at_fermi_level_per_eV_per_atom": 0.59, "unenhanced_sommerfeld_coefficient_mJ_per_K2_per_mol_of_atoms": 1.4, "density_g_per_cm3": 6.5, "volume_Å3_per_atom": 14.34, "magnetic_order": "none", "list_of_orders": [{"order": "parallel spins", "energy_meV_per_magnetic_atom": -0.5}, {"order": "no moments", "energy_meV_per_magnetic_atom": 0}], "dimensions_of_bonding": 3, "is_polar": false, "nearest_neighbours_Å": {"Ti–N": 2.09, "Ti–In": 2.98}, "neighbours": {"Ti": "3 N at 2.09 Å, 9 Ti (3 at 2.85 and 6 at 3.07 Å) and 3 In at 2.98 Å", "In": "6 Ti at 2.98 Å and 6 In at 3.07 Å [cuboctahedron]", "N": "6 Ti at 2.09 Å [NTi₆ octahedron, angles 86 to 94°]"}, "lowest_mixture_of_other_formulas": [{"formula": "InTi4N3", "space_group": "P6_3/mmc", "share_of_atoms": 0.476, "formation_energy_eV_per_atom": -1.591, "structure_is_by_analogy": true}, {"formula": "Ti3InN", "space_group": "Cmcm", "share_of_atoms": 0.357, "formation_energy_eV_per_atom": -1.004, "structure_is_from": "OQMD"}, {"formula": "Ti2In5", "space_group": "P4/mbm", "share_of_atoms": 0.167, "formation_energy_eV_per_atom": -0.251, "structure_is_from": "the Materials Project"}], "energy_above_that_mixture_meV_per_atom": -15}, "measured": ["Measured on Ti2InN (Cr2AlC type, P63/mmc): band gap 0 eV (a metal, no gap).", "Measured on Ti2InN (hexagonal, P63/mmc): density 6.54 g/cm³ (X-ray density).", "Measured on Ti2InN (P63/mmc): density 6.54 g/cm³ (theoretical density from lattice parameters)."], "structure": {"cell": {"a": 3.066, "c": 21.13}, "sites": [["Ti", "6c", 0, 0, 0.2196], ["In", "3a", 0, 0, 0], ["N", "3b", 0, 0, 0.5]], "relaxed_in": "r²SCAN", "before_relaxation": {"source": "a calculated one from the Alexandria database", "space_group": "R-3m", "cell": {"a": 3.129, "c": 20.894}, "sites": [["Ti", "6c", 0, 0, 0.2176], ["In", "3a", 0, 0, 0], ["N", "3b", 0, 0, 0.5]]}}, "notes_on_the_results": {"notes": ["Through its 3 N, Ti shares edges with 3 Ti, and corners with 9 Ti (Ti–N–Ti 94 to 180°). That count leaves out In.", "The crystal lies 37 meV per atom above another structure of this formula, one from the Materials Project in space group P6_3/mmc. That structure has a formation energy of −1.210 eV per atom and 14.3 Å³ per atom, and is listed with 8 atoms in its primitive cell. On its own mesh of k-points, that structure's gap is zero in r²SCAN. The Materials Project or the COD lists a sample in that space group.", "This is the lowest state found from eight collinear starts. The list's distances and energies, per Ti, are from rougher runs with fewer k-points, on the structure relaxed from parallel spins. With the two compared states relaxed and with the full k-points, the lowest of them loses its moments."]}, "run_times": {"relaxation_and_ground_state": ["The learned potential PET-MAD, first guess at the structure, which DFT may not use (4 atoms): 7 s on 4 vCPUs (AMD EPYC).", "r²SCAN single point, 9 runs: from 5 s (4 atoms, 722 k-points, light settings) to 15 s (4 atoms, 722 k-points, spin-polarised, light settings) on 4 vCPUs (AMD EPYC), summing to 73 s.", "r²SCAN single point, 2 runs (8 atoms, 392 k-points, spin-polarised, light settings): 8 s each on 16 vCPUs.", "r²SCAN relaxation (4 atoms, 722 k-points, 8 steps): 13 s on 4 vCPUs (AMD EPYC).", "r²SCAN relaxation, 3 runs (4 atoms, 4,624 k-points, 5 steps): from 12 s to 33 s (spin-polarised) on 16 vCPUs (AMD EPYC), summing to 72 s.", "r²SCAN single point with band energies (4 atoms, 800 k-points, bands at 438 k-points): 10 s on 4 vCPUs (AMD EPYC).", "Together these used 30 vCPU-minutes."]}}